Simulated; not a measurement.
{"formula": "Ca4NF5", "space_group": "Immm", "property": "Seebeck coefficient against doping and temperature", "of": {"carriers": "holes"}, "method": {"name": "Boltzmann equation at a constant relaxation time, on r²SCAN's bands with spin–orbit coupling", "program": "The DFT code and BoltzTraP2 26.3.1", "known_error": "In our only tests with gaps over 1 eV in r²SCAN, on three oxides and TiCoSb, whose gaps reach 2.2 eV, it fell short of all 14 measured coefficients, typically by a third."}, "notes": ["BoltzTraP2 interpolated the bands from 122 k-points that symmetry leaves distinct, and misses further points near the edges by about 1 meV.", "Each mass is that of one parabolic band with as many holes and the same conductivity or Seebeck coefficient.", "While one sign of carrier conducts, the coefficient depends on how the relaxation time changes with energy, and not on its length. The second set of values has scattering in proportion to the density of states, which in doped crystals missed measurements by more, nearly always falling short, and sometimes had the wrong sign.", "Doping only moves the Fermi level in the static crystal's bands, which is crude at 10²¹ per cm³. Phonon drag and polarons are left out, and whether the crystal can be so doped or so heated isn't calculated.", "The remaining notes are on the crystal's structure and ground state.", "The gap of a halide in r²SCAN is typically 25 to 35% too narrow, by our tests."], "caution": "Some of these results are doubtful; see the notes after them.", "structure": {"cell": {"a": 3.558, "b": 6.419, "c": 13.061}, "sites": [["Ca", "4g", 0, 0.254, 0], ["Ca", "4i", 0, 0, 0.3105], ["N", "2c", 0.5, 0.5, 0], ["F", "2b", 0, 0.5, 0.5], ["F", "8l", 0, 0.2644, 0.175]], "relaxed_in": "r²SCAN", "starting_structure": "a calculated one from the Alexandria database"}, "values": {"net_doping_per_cm3": [1e+18, 1e+19, 1e+20, 1e+21], "seebeck_coefficient_microvolt_per_K": {"300 K": [727, 529, 334, 160], "600 K": [806, 608, 410, 214], "900 K": [830, 632, 434, 234]}, "seebeck_coefficient_with_scattering_by_density_of_states_microvolt_per_K": {"300 K": [646, 448, 254, 100], "600 K": [773, 575, 378, 197], "900 K": [820, 622, 424, 230]}, "seebeck_coefficient_by_axis_microvolt_per_K": {"a": {"300 K": [733, 535, 340, 165], "600 K": [809, 611, 413, 217], "900 K": [830, 632, 433, 232]}, "b": {"300 K": [670, 472, 275, 82], "600 K": [749, 551, 353, 161], "900 K": [841, 643, 446, 263]}, "c": {"300 K": [668, 471, 279, 131], "600 K": [786, 589, 392, 206], "900 K": [857, 659, 461, 271]}}, "conductivity_over_relaxation_time_1e18_per_ohm_m_s": {"300 K": [0.0089, 0.088, 0.86, 7.2], "600 K": [0.0062, 0.062, 0.61, 5.7], "900 K": [0.0051, 0.051, 0.51, 4.8]}, "conductivity_over_relaxation_time_by_axis_1e18_per_ohm_m_s": {"a": {"300 K": [0.024, 0.24, 2.3, 20], "600 K": [0.017, 0.17, 1.7, 16], "900 K": [0.014, 0.14, 1.4, 14]}, "b": {"300 K": [0.0024, 0.024, 0.23, 1.4], "600 K": [0.00099, 0.0098, 0.096, 0.75], "900 K": [0.00071, 0.0071, 0.07, 0.63]}, "c": {"300 K": [0.00015, 0.0015, 0.014, 0.085], "600 K": [7.5e-05, 0.00075, 0.0074, 0.065], "900 K": [6.2e-05, 0.00062, 0.0062, 0.058]}}, "fermi_level_below_the_valence_band_top_eV": {"300 K": [-0.15, -0.1, -0.03, 0.04], "600 K": [-0.38, -0.26, -0.14, -0.01], "900 K": [-0.61, -0.43, -0.25, -0.06]}, "conductivity_mass_in_electron_masses": {"300 K": [3.2, 3.2, 3.3, 3.9], "600 K": [4.6, 4.6, 4.6, 4.9], "900 K": [5.5, 5.6, 5.6, 5.8]}, "seebeck_mass_in_electron_masses": {"300 K": [6.1, 6.1, 6.2, 6.7], "600 K": [5.6, 5.6, 5.6, 5.4], "900 K": [4.5, 4.5, 4.5, 4.3]}, "highest_power_factor_over_relaxation_time_1e10_W_per_m_K2_s": {"300 K": 18, "600 K": 26, "900 K": 26}, "doping_at_that_power_factor_per_cm3": {"300 K": 1e+21, "600 K": 1e+21, "900 K": 1e+21}, "seebeck_coefficient_at_that_power_factor_microvolt_per_K": {"300 K": 160, "600 K": 214, "900 K": 234}, "gap_of_these_bands_eV": 2.77}, "ground_state": {"method": "r²SCAN", "program": "dft", "energy_above_hull_meV_per_atom": 39, "magnetic_order": "none"}, "notes_on_the_results": {"notes": ["The bands have a gap of 2.77 eV, against a gap of 2.77 eV without spin–orbit coupling.", "Within 0.3 eV of their top, the valence bands have maxima at Γ (one valley) and at the zone-boundary point k = (0.5, 0, 0.5) (one valley, 0.05 eV lower). Here k is in the reciprocal axes of the conventional cell. Valleys with a barrier of under 15 meV between them count as one.", "The values without an axis are for grains of all orientations side by side. It can conduct under 5% as well along b and along c as it does at best, so the coefficient there is of little use.", "The highest power factor is sought among the dopings of 10¹⁷ to 10²¹ per cm³ that give the coefficient the carriers' own sign, and leave the Fermi level within 0.5 eV of the gap. At 300, 600 and 900 K it is still rising at one of those limits."]}, "run_times": {"this_property": ["r²SCAN+SOC single point with band energies, 3 runs (10 atoms, 60 k-points): from 15 s (bands at 60 k-points) to 17 s (bands at 21 k-points) on 16 vCPUs (Intel Xeon), summing to 48 s.", "BoltzTraP2, band interpolation and Boltzmann transport (10 atoms, 6 bands, 122 irreducible k-points): 4 s on 4 vCPUs (AMD EPYC).", "BoltzTraP2, band interpolation and search for valleys (10 atoms, 6 bands, 122 irreducible k-points): 3 s on 4 vCPUs (AMD EPYC).", "Together these used 13 vCPU-minutes."]}}